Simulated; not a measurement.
{"formula": "Sr4AlNbO8", "space_group": "P2_1/c", "property": "surface energy and band edges", "of": {"face": "(0 0 1)", "terminations": ["half a plane of Sr, with O at 0.52 Å and O at 0.85 Å beneath it as cut", "half a plane of Sr, with O at 0.19 Å beneath it as cut"]}, "method": {"name": "r²SCAN on a slab", "program": "dft"}, "notes": ["The cut leaves half of one plane on each side, and a face that ends in a whole plane can have very different values.", "The cut breaks 26.3 Sr–O (2.41 to 2.96 Å) and 2.4 Nb–O (2.12 Å) bonds per nm², for the two new faces together.", "The slab's two sides differ, so its energy and stress are their means, and any pair of numbers is in the order of the terminations.", "The slab is bare and stoichiometric. A learned potential (PET-OMat) chose its cut.", "The remaining notes are on the crystal's structure and ground state.", "In a wide-gap oxide of Ti, V, Nb, Ta, Mo or W, the gap in r²SCAN is typically 0 to 15% below the measured edge of absorption, by our tests."], "caution": "Some of these results are doubtful; see the notes after them.", "structure": {"cell": {"a": 7.175, "b": 5.821, "c": 19.715, "beta": 97.55}, "sites": [["Sr", "4e", 0.0019, 0.2499, 0.3651], ["Sr", "4e", 0.2115, 0.2205, 0.5463], ["Sr", "4e", 0.3611, 0.7162, 0.7906], ["Sr", "4e", 0.4738, 0.7516, 0.0966], ["Al", "4e", 0.2321, 0.7163, 0.4428], ["Nb", "4e", 0.1609, 0.2406, 0.7111], ["O", "4e", 0.0026, 0.5108, 0.7442], ["O", "4e", 0.049, 0.7099, 0.8747], ["O", "4e", 0.1604, 0.699, 0.0219], ["O", "4e", 0.2526, 0.0844, 0.9431], ["O", "4e", 0.2885, 0.0333, 0.1617], ["O", "4e", 0.2964, 0.5097, 0.1786], ["O", "4e", 0.3212, 0.2239, 0.2948], ["O", "4e", 0.439, 0.6589, 0.9216]], "relaxed_in": "r²SCAN", "starting_structure": "a calculated one from the Materials Project", "slab": {"atoms": 224, "thickness_A": 39.1, "surface_cell": {"a": 5.82, "b": 14.35, "gamma": 90.0}}}, "values": {"mean_surface_energy_J_per_m2": null, "ionisation_energy_eV": null, "electron_affinity_eV": null}, "ground_state": {"method": "r²SCAN", "program": "dft", "energy_above_hull_meV_per_atom": 5, "magnetic_order": "none"}, "notes_on_the_results": {"notes": ["As cut, the slab has an electric field inside, from a polar cut or from charge that passes between its sides, and it wasn't relaxed. Another termination of this face needn't have one. Such a field tilts a slab's levels, and makes its energy depend on its thickness. So its figures are unreliable, and none is given as a value."], "on_the_method": {"known_error": "None applies, since it gives no value."}}, "run_times": {"this_property": ["The learned potential PET-OMat, first guess at the structure, which DFT may not use (56 atoms): 9 s on 4 vCPUs (Intel Xeon).", "The learned potential PET-OMat, screening and relaxations of candidate slabs, 4 runs: from 4.6 min (at most 128 atoms, 1 face) to 16 min (at most 128 atoms, 9 faces) on 16 vCPUs (AMD EPYC), summing to 39 min.", "r²SCAN relaxation in a fixed cell, 6 runs (cell with vacuum): from 29 s (56 atoms, 9 k-points, 7 steps) to 2.5 min (112 atoms, 9 k-points, 11 steps) on 16 vCPUs (AMD EPYC), summing to 7.3 min.", "r²SCAN single point, 16 runs: from 10 s (56 atoms, 20 k-points) to 6.3 min (224 atoms, 8 k-points, cell with vacuum) on 16 vCPUs (AMD EPYC), summing to 21 min.", "r²SCAN single point (224 atoms, 40 k-points, cell with vacuum): 32 min on 32 vCPUs (Intel Xeon).", "r²SCAN single point with band energies, 5 runs: from 9 s (56 atoms, 8 k-points, bands at 1 k-point) to 4.4 min (168 atoms, 8 k-points, bands at 13 k-points, cell with vacuum) on 16 vCPUs (AMD EPYC), summing to 12 min.", "HSE06 single point with band energies (56 atoms, 8 k-points, bands at 1 k-point): 34 s on 32 vCPUs (AMD EPYC).", "HSE06 single point, 3 runs (cell with vacuum): from 81 s (56 atoms, 6 k-points) to 4.5 min (112 atoms, 3 k-points) on 16 vCPUs (AMD EPYC), summing to 9.8 min.", "Together these used 41 vCPU-hours.", "These runs were for 4 cuts of its faces together."]}}